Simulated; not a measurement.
{"formula": "Ba3Cd2Sb4", "space_group": "C2/m", "property": "optical response and colour of a metal", "method": {"name": "r²SCAN+rVV10", "program": "dft", "known_error": "In our tests on 21 metals, its reflectance near 633 nm missed the measured one by 4 percentage points in the median, but by 19 to 28 in copper, TiN and AuAl₂, and in an earlier test by 38 in VN."}, "notes": ["The spectrum is that of independent particles, without local fields or spin–orbit coupling. The free electrons' damping isn't calculated, but taken as 0.1 eV. The transitions between bands are smeared by 0.1 eV, and their lifetimes, which would smooth peaks and dips, are left out.", "A reflectance is a flat surface's at normal incidence, and the colour is that of its mirror reflection in daylight. They and ε are means over polarisations. The film is free-standing and has that mean ε, and the sunlight is AM1.5G. The sphere is far smaller than the wavelength, and a value for a range is a mean over photon energy."], "caution": "Some of these results are doubtful; see the notes after them.", "structure": {"cell": {"a": 17.936, "b": 4.878, "c": 7.725, "beta": 112.17}, "sites": [["Ba", "2a", 0, 0, 0], ["Ba", "4i", 0.1426, 0, 0.5911], ["Cd", "4i", 0.3321, 0, 0.0293], ["Sb", "4i", 0.2074, 0, 0.1954], ["Sb", "4i", 0.4974, 0, 0.3152]], "relaxed_in": "r²SCAN+rVV10", "starting_structure": "a measured one from the Crystallography Open Database"}, "values": {"unscreened_plasma_energy_of_free_electrons_eV": null, "polarisation_of_plasmon_and_onset": "none, as they are those of the mean ε", "lowest_plasmon_eV": null, "interband_onset_eV": null, "reflectance_percent": {"450 nm": 43, "550 nm": 44, "633 nm": 41, "650 nm": 40}, "permittivity_at_633_nm": {"ε1": 19, "ε2": 7.9}, "interband_ε2": {"0.5 eV": 1.1, "0.75 eV": 1.2, "1 eV": 1.8, "1.25 eV": 2.0, "1.5 eV": 2.7, "2 eV": 9.1, "3 eV": 16, "5 eV": 6.5}, "colour_CIELAB": {"L*": 72, "a*": -1, "b*": 0, "C*": 1}, "sunlight_absorbed_by_an_opaque_piece_percent": 63, "daylight_through_a_10_nm_film_percent": 29, "width_of_hyperbolic_range_eV": 0.08, "absorption_of_a_small_sphere_in_water_um2_per_um3": {"400 to 700 nm": 8.1, "700 to 1350 nm": 1.2}, "mean_interband_ε2_from_800_to_2500_nm": 1.7}, "ground_state": {"method": "r²SCAN+rVV10", "program": "dft", "energy_above_hull_meV_per_atom": 0, "magnetic_order": "none"}, "notes_on_the_results": {"notes": ["In this method it is a semimetal, whose few free carriers depend on how the Fermi level is smeared. Their plasma energy comes out about 1.2 eV (1.5 along c, 1.3 along b and 0.3 perpendicular to the bc plane), which is too rough to count as a value, and the plasmon gets none either.", "Up to 8 eV, the mean ε₂ of the transitions between bands has a local peak of 16 at 3.2 eV. It is already over 1 at 0.3 eV, the lowest energy that is looked at, so no onset is given.", "At 633 nm, depending on the polarisation, the reflectance runs from 39 to 45%, a contrast of 5 points by the unrounded values.", "The absorption of a small sphere of it in water has no strong, clear peak between 0.5 and 5 eV, but rises to 81 μm² per μm³ by 5 eV. The sphere's plasmon needs ε₁ near −3.5 and a small ε₂.", "From 0.3 eV, the lowest energy that is looked at, to 0.38 eV the crystal is hyperbolic: ε₁ is negative for one polarisation and positive for another, and in both larger in size than ε₂. The loss matters least at 0.30 eV, where ε is −16 + 9.3i along c and 12 + 0.97i perpendicular to the bc plane. Its upper end is set by the negative ε₁, and just beyond it ε is −4.3 + 4.8i along c.", "The remaining notes are on the crystal's structure and ground state.", "The ground state's bands, in r²SCAN+rVV10, touch or overlap only slightly, and that functional can close a real gap."]}, "run_times": {"this_property": ["r²SCAN+rVV10 single point with independent-particle optics (9 atoms, 192 k-points, 98 empty bands): 45 min on 16 vCPUs (AMD EPYC)."]}}